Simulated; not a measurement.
{"formula": "Li5SbO5", "space_group": "C2/m", "property": "large polarons", "method": {"name": "r²SCAN, by Fröhlich's model and Feynman's solution of it, from the band masses, the Born charges and the vibrations at Γ", "program": "dft", "known_error": "In our tests on six simple semiconductors and halides, the electrons' coupling lay within 20% of the value that follows from measurements in five (listed by Devreese, arXiv:cond-mat/0004497) and was half of it in CuCl (whose measured phonon we took from memory), and holes, edges of d or f bands and compounds of Pb, Bi or Po weren't tested."}, "notes": ["Spin–orbit coupling is left out. Where an edge is made of the levels of Sb, other than s levels, it can change that carrier's mass severalfold, and the other values change with the mass.", "Masses are in electron masses, at the polar phonons' energy from each band edge, and α is the Fröhlich coupling. The model leaves out short-range forces, which can trap a carrier whatever its α.", "Here k is in the reciprocal vectors of the cell that is given.", "The remaining notes are on the crystal's structure and ground state.", "The gap in r²SCAN is typically 20 to 30% too narrow, by our tests."], "caution": "Some of these results are doubtful; see the notes after them.", "values": {"electron_frohlich_coupling": 2.38, "electron_polaron_binding_meV": 191, "electron_polaron_mass_m_e": 0.89, "hole_frohlich_coupling": 4.55, "hole_polaron_binding_meV": 378, "hole_polaron_mass_m_e": null, "mean_longitudinal_polar_phonon_meV": 77}, "structure": {"cell": {"a": 9.676, "b": 4.006, "c": 5.794, "beta": 108.88}, "sites": [["Li", "2a", 0, 0, 0], ["Li", "4i", 0.2867, 0, 0.1555], ["Li", "4i", 0.3108, 0, 0.6401], ["Sb", "2c", 0, 0, 0.5], ["O", "2d", 0, 0.5, 0.5], ["O", "4i", 0.1446, 0, 0.3264], ["O", "4i", 0.1571, 0, 0.8174]], "relaxed_in": "r²SCAN", "starting_structure": "a measured one from the Crystallography Open Database"}, "ground_state": {"method": "r²SCAN", "program": "dft", "energy_above_hull_meV_per_atom": 0, "magnetic_order": "none"}, "notes_on_the_results": {"notes": ["ε∞ is 3.04 and ε₀ is 10.9, and 1/ε∞ − 1/ε₀, as a mean over directions, is 0.236. The longitudinal polar modes that screen most lie between 50 and 100 meV.", "Electrons, at Γ: the conductivity mass is 0.56, and α uses ⟨√m⟩² = 0.56. Summed over the polar modes, α is 2.38, and with a mean phonon of 77 meV the length √(ħ/2mω) is 9.4 Å. The polaron is bound by 191 meV, and its mass is 0.89.", "Holes, at the zone-boundary point k = (1, 0, 0): the conductivity mass is 1.4, and α uses ⟨√m⟩² = 2.1. Summed over the polar modes, α is 4.55, and with a mean phonon of 78 meV the length √(ħ/2mω) is 4.9 Å. The polaron is bound by 378 meV, and its mass is 13. With the band's anisotropy, the coupling is taken to add to the polaron's mass as α = 6.42 would in a round band. By direction and band, the masses run from about 0.60 to 10 or more, so one mass stands for them only roughly. The polaron's mass counts as no value, since at so strong a coupling it rises steeply with any error in α, and the carrier may trap itself. Another valley at a point near k = (0.5, 0.5, −0.5), 0.08 eV further from the gap, is left out."]}, "run_times": {"this_property": ["r²SCAN DFPT Γ-point phonons, permittivity and Born charges with their ground state (11 atoms, 100 k-points, further k-points of its own for the field's response): 15 s on 16 vCPUs (AMD EPYC).", "r²SCAN single point with band energies, 5 runs (11 atoms, 100 k-points): from 7 s (bands at 74 k-points) to 11 s (bands at 105 k-points) on 4 vCPUs (AMD EPYC), summing to 43 s.", "Together these used 6.9 vCPU-minutes."]}}